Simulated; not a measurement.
{"formula": "ZnTa2O6", "space_group": "P4_2/mnm", "property": "point defect", "of": {"defect": "Co on Zn's site"}, "method": {"name": "HSE06 supercell at one k-point, with the atoms held where r²SCAN left them after a search in PBEsol, and corrected for its size", "program": "VASP 6.6.1, with our DFT code for the band gap and the permittivities, and pydefect 0.10.1 for the correction", "known_error": "Twelve levels of V to Ni in five semiconductors, none an oxide or halide, lay 0.2 eV too near the valence band on average and up to 0.75."}, "notes": ["Charges from +3 to −1 were calculated, in a supercell of 72 atoms whose images lie 9.5 Å apart. There, at one mean-value k-point, away from Γ, VASP relaxed 23 defect structures with PBEsol, and then, with r²SCAN, the best at each charge that the defect held. A relaxation stops, often at its first step in the second functional, once it is predicted to gain under 4 meV more in the first or 8 meV in the second, and that gain is counted. One that runs out of steps may have up to 50 meV left. The size correction (after Kumagai and Oba) uses a static permittivity of 38 to 40 by axis.", "Only the nearest neighbours are listed, so longer bonds may be left out.", "The remaining notes are on the crystal's structure and ground state.", "In a wide-gap oxide of Ti, V, Nb, Ta, Mo or W, the gap in r²SCAN is typically 0 to 15% below the measured edge of absorption, by our tests."], "caution": "Some of these results are doubtful; see the notes after them.", "values": {"host_band_gap_eV": 4.47, "stable_charges": [2, 1, 0, -1], "transition_levels": [{"charges": "+2/+1", "above_valence_band_eV": 0.19, "below_conduction_band_eV": 4.28}, {"charges": "+1/0", "above_valence_band_eV": 1.12, "below_conduction_band_eV": 3.35}, {"charges": "0/-1", "above_valence_band_eV": 4.44, "below_conduction_band_eV": 0.03}]}, "structure": {"cell": {"a": 4.739, "c": 9.188}, "sites": [["Zn", "2a", 0, 0, 0], ["Ta", "4e", 0, 0, 0.332], ["O", "4f", 0.3109, 0.3109, 0], ["O", "8j", 0.2957, 0.2957, 0.323]], "relaxed_in": "r²SCAN", "starting_structure": "a calculated one from the Materials Cloud three-dimensional crystals database, as copied in the data set Massive Atomic Diversity"}, "ground_state": {"method": "r²SCAN", "program": "our DFT code", "energy_above_hull_meV_per_atom": 7, "magnetic_order": "none"}, "notes_on_the_results": {"notes": ["VASP then ran HSE06 on five of the defect's structures and on the perfect cell, with the atoms held. Those are the states that were stable in r²SCAN or might become so, and the hybrid hasn't tested any other charge. The valence-band top is the perfect cell's highest level, moved by r²SCAN's step from its k-point to the true top, and the gap of 4.5 eV is HSE06's by our DFT code. These values leave out spin–orbit coupling, which narrows the ground state's gap by 0.02 eV.", "As the Fermi level rises through the gap, the defect's charge goes from +2 to +1, then 0, then −1. (+2/+1) lies 0.19 eV above the valence-band top and 4.28 eV below the conduction-band bottom. (+1/0) lies 1.12 eV above the valence-band top and 3.35 eV below the conduction-band bottom. (0/−1) lies 4.44 eV above the valence-band top and 0.03 eV below the conduction-band bottom.", "Counting from the valence-band top, the study from r²SCAN's energies, in the same gap, has (+3/+2) at 0.69 eV; (+2/+1) at 1.04 eV; (+1/0) at 1.56 eV; (0/−1) at 3.79 eV.", "At a charge of +1, with four unpaired electrons and 82% of the atoms' spin on one Co, it has 6 O at 2.01 to 2.05 Å, where Zn had 6 O at 2.08 to 2.13 Å. At a charge of 0, with three unpaired electrons and 92% of the atoms' spin on one Co, it has 6 O at 2.07 to 2.11 Å, where Zn had 6 O at 2.08 to 2.13 Å. At a charge of +2, with one unpaired electron and 83% of the atoms' spin on one Co, it has 6 O at 1.92 to 1.95 Å, where Zn had 6 O at 2.08 to 2.13 Å. At a charge of −1, with two unpaired electrons and 91% of the atoms' spin on one Co, it has 6 O at 2.10 to 2.14 Å, where Zn had 6 O at 2.08 to 2.13 Å.", "Where Co has a partly filled d or f shell, its levels are less sure, since its structures and spins are r²SCAN's, and a hybrid too can misplace such a shell. That near the valence-band top, and at so high a charge, (+2/+1) may not lie in the gap at all, given the error of the correction for the cell's size.", "The level (0/−1) lies so near the conduction-band bottom that the charge −1 may not be stable. In such a compound of Ta, HSE06's gap may be too wide as well as too narrow, and the levels' depths err with it.", "The remaining notes are on the crystal's structure and ground state.", "The crystal lies 7 meV per atom above another structure of this formula, a measured one (COD 2002311) in space group Pbcn."]}, "run_times": {"this_property": ["Our DFT code, r²SCAN single point (18 atoms, 75 k-points): 10 s on 4 vCPUs (AMD EPYC).", "Our DFT code, HSE06 single point with band energies (18 atoms, 32 k-points, bands at 1 k-point): 25 s on 16 vCPUs (AMD EPYC).", "Our DFT code, r²SCAN single point with band energies (18 atoms, 108 k-points, bands at 4 k-points): 9 s on 4 vCPUs (AMD EPYC).", "Our DFT code, r²SCAN DFPT Γ-point phonons, permittivity and Born charges with their ground state (18 atoms, 75 k-points, further k-points of its own for the field's response): 22 s on 16 vCPUs (AMD EPYC).", "pydefect, finite-size charge corrections, 31 runs: 1 to 4 s each on 4 vCPUs, summing to 79 s.", "Its runs, timed or not, include those on the perfect crystal, and the semilocal search for the defect's structures."]}}